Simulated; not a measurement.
{"formula": "Zr2Pt2In", "space_group": "P4_2/mnm", "property": "relaxed structure and formation energy", "method": {"name": "r²SCAN", "program": "dft", "known_error": "On alloys and other crystals with few anions or none in our tests, it missed measured formation enthalpies by 0.05 eV per atom and volumes by 1.5% on average. Its competing phases and elements may have used any of our builds. Put on one zero, their energies agreed within 0.13 meV per atom in nine of ten, but about one magnetic run in fifty ended in another state."}, "notes": ["A learned potential took the relaxation's first steps, and DFT finished it. No distortion of lower symmetry was looked for, except any that an order of spins or orbitals brings, so the crystal may be unstable against one.", "The values with spin–orbit coupling rest on a further run, with no atom moved. All the others leave it out.", "The hull is built from a list of measured and predicted phases of these elements, in the same method. Most of those were relaxed by a learned potential and then loosely by DFT, which in a few left the potential's cell as it was.", "In our tests the cohesive energies of 22 transition metals missed by 0.4 eV per atom on average, and a compound carries its elements' errors in proportion.", "The states at the Fermi level are averaged over about 0.1 eV.", "A label such as Zr1 counts that element's sites, in the structure's order.", "The formation energy is relative to ω-Zr (lower in r²SCAN than its usual form), fcc Pt and tetragonal In."], "values": {"formation_energy_eV_per_atom": -1.063, "energy_above_hull_meV_per_atom": 0, "cohesive_energy_eV_per_atom": 6.09, "band_gap_eV": 0.0, "states_at_fermi_level_per_eV_per_atom": 0.53, "unenhanced_sommerfeld_coefficient_mJ_per_K2_per_mol_of_atoms": 1.25, "density_g_per_cm3": 11.76, "volume_Å3_per_atom": 19.42, "magnetic_order": "none", "formation_energy_with_spin_orbit_eV_per_atom": -1.055, "band_gap_with_spin_orbit_eV": 0.0, "states_at_fermi_level_with_spin_orbit_per_eV_per_atom": 0.54, "dimensions_of_bonding": 3, "is_polar": false, "nearest_neighbours_Å": {"Zr–Pt": 2.75, "Pt–In": 2.95}, "neighbours": {"Zr1": "6 Pt (2 at 2.75 and 4 at 2.88 Å), 5 Zr (1 at 3.24, 2 at 3.45 and 2 at 3.72 Å) and 4 In at 3.33 Å", "Zr2": "6 Pt (2 at 2.76 and 4 at 2.83 Å), 4 In at 3.24 Å and 4 Zr (2 at 3.45 and 2 at 3.72 Å)", "Pt": "6 Zr at 2.75 to 2.88 Å, 2 Pt at 2.79 and 2.99 Å and 2 In at 2.95 Å", "In": "4 Pt at 2.95 Å, 8 Zr (4 at 3.24 and 4 at 3.33 Å) and 2 In at 3.43 Å"}, "lowest_mixture_of_other_formulas": [{"formula": "ZrPtIn", "space_group": "P-62c", "share_of_atoms": 0.6, "formation_energy_eV_per_atom": -0.932, "structure_is_by_analogy": true}, {"formula": "ZrPt", "space_group": "Cmcm", "share_of_atoms": 0.4, "formation_energy_eV_per_atom": -1.207, "structure_is_from": "the Materials Project"}], "energy_above_that_mixture_meV_per_atom": -21}, "structure": {"cell": {"a": 7.524, "c": 6.861}, "sites": [["Zr", "4f", 0.1521, 0.1521, 0], ["Zr", "4g", 0.3152, 0.6848, 0], ["Pt", "8j", 0.3691, 0.3691, 0.2176], ["In", "4d", 0, 0.5, 0.25]], "relaxed_in": "r²SCAN", "before_relaxation": {"source": "a guess, made by putting other elements into a known structure and scaling its cell", "space_group": "P4_2/mnm", "cell": {"a": 7.599, "c": 6.84}, "sites": [["Zr", "4f", 0.1517, 0.1517, 0], ["Zr", "4g", 0.3237, 0.6763, 0], ["Pt", "8j", 0.3736, 0.3736, 0.2195], ["In", "4d", 0, 0.5, 0.25]]}}, "notes_on_the_results": {"notes": ["Another structure of this formula, one built by analogy with a form of Zr₂Ni₂In, in space group P4/mbm, lies 14 meV per atom above the crystal.", "The relaxed crystal is itself among the listed phases, one from our own calculations.", "No lower state came from starting with parallel or opposed spins."]}, "run_times": {"relaxation_and_ground_state": ["The learned potential PET-MAD, first guess at the structure, which DFT may not use (20 atoms): 10 s on 4 vCPUs (Intel Xeon).", "r²SCAN single point, 2 runs (20 atoms): 23 s (5×5×5 k-mesh, light settings) and 32 s (36 k-points, spin-polarised) on 4 vCPUs (Intel Xeon).", "r²SCAN single point, 9 runs (20 atoms): from 8 s to 19 s (both of those: 5×5×5 k-mesh, spin-polarised, light settings) on 16 vCPUs, summing to 1.8 min.", "r²SCAN relaxation (20 atoms, 96 k-points, 5 steps): 32 s on 16 vCPUs (Intel Xeon).", "r²SCAN single point with band energies (20 atoms, 128 k-points, bands at 88 k-points): 14 s on 16 vCPUs (AMD EPYC).", "r²SCAN single point with density of states (20 atoms, 54 k-points, 432-point k-mesh for the density of states): 27 s on 16 vCPUs (Intel Xeon).", "r²SCAN+SOC single point with density of states (20 atoms, 54 k-points, 432-point k-mesh for the density of states): 82 s on 16 vCPUs (Intel Xeon).", "Together these used 74 vCPU-minutes."]}}